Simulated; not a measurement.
{"formula": "SrBi2Al2O7", "space_group": "R32", "property": "relaxed structure and formation energy", "method": {"name": "r²SCAN", "program": "dft", "known_error": "On oxides and halides in our tests, it missed measured formation enthalpies by 0.07 eV per atom and volumes by 1% on average. Its competing phases and elements may have used any of our builds. Put on one zero, their energies agreed within 0.13 meV per atom in nine of ten, but about one magnetic run in fifty ended in another state."}, "notes": ["A learned potential took the relaxation's first steps, and DFT finished it. No distortion of lower symmetry was looked for, except any that an order of spins or orbitals brings, so the crystal may be unstable against one.", "The values with spin–orbit coupling rest on a further run, with no atom moved. All the others leave it out. In our tests on four compounds of Pb, formation energies lay 0.12 eV per atom below measured enthalpies on average without the coupling, and 0.03 below with it.", "The hull is built from a list of measured and predicted phases of these elements, in the same method. Most of those were relaxed by a learned potential and then loosely by DFT, which in a few left the potential's cell as it was.", "Without spin–orbit coupling, which lowers free atoms of Tl, Pb, Bi and Po, the cohesive energy is too high.", "A label such as O1 counts that element's sites, in the structure's order.", "The formation energy is relative to fcc Sr (ferromagnetic in r²SCAN, unlike the real metal; the moments lower that metal by about 8 meV per Sr atom), rhombohedral Bi, fcc Al and O₂ molecules.", "Our list of phases has no other structure of this formula, so none was compared.", "With spin–orbit coupling a gap in r²SCAN is usually too narrow, so it needn't be nearer the real one than the gap without."], "values": {"formation_energy_eV_per_atom": -2.423, "energy_above_hull_meV_per_atom": 63, "cohesive_energy_eV_per_atom": 5.21, "band_gap_eV": 3.87, "gap_is_direct": false, "least_direct_gap_eV": 3.89, "density_g_per_cm3": 5.6, "volume_Å3_per_atom": 16.59, "magnetic_order": "none", "formation_energy_with_spin_orbit_eV_per_atom": -2.362, "band_gap_with_spin_orbit_eV": 3.72, "least_direct_gap_with_spin_orbit_eV": 3.74, "dimensions_of_bonding": 3, "is_polar": false, "nearest_neighbours_Å": {"Al–O": 1.74, "Bi–O": 2.07, "Sr–O": 2.58}, "neighbours": {"Sr": "6 O at 2.58 Å [SrO₆ trigonal prism]", "Bi": "3 O at 2.07 Å [BiO₃ trigonal pyramid]", "Al": "4 O (1 at 1.74 and 3 at 1.76 Å) [AlO₄ tetrahedron]", "O1": "2 Al at 1.74 Å (180° apart)", "O2": "1 Al at 1.76 Å, 1 Bi at 2.07 Å (Al–O–Bi 112°) and 1 Sr at 2.58 Å"}, "shortest_distances_of_other_pairs_Å": {"Bi–Al": 3.18, "Al–Al": 3.49, "Sr–Al": 3.8, "Bi–Bi": 3.94}, "lowest_mixture_of_other_formulas": [{"formula": "Sr6Bi2Al12O27", "space_group": "R3", "share_of_atoms": 0.653, "formation_energy_eV_per_atom": -3.127, "structure_is_from": "the Materials Project"}, {"formula": "Bi2O3", "space_group": "P2_1/c", "share_of_atoms": 0.347, "formation_energy_eV_per_atom": -1.284, "structure_is_from": "the Materials Project"}], "energy_above_that_mixture_meV_per_atom": 63}, "structure": {"cell": {"a": 5.433, "c": 23.368}, "sites": [["Sr", "3a", 0, 0, 0], ["Bi", "6c", 0, 0, 0.2178], ["Al", "6c", 0, 0, 0.4254], ["O", "3b", 0, 0, 0.5], ["O", "18f", 0.0094, 0.3777, 0.0681]], "relaxed_in": "r²SCAN", "before_relaxation": {"source": "a calculated one from the Open Quantum Materials Database", "space_group": "R32", "cell": {"a": 5.397, "c": 23.164}, "sites": [["Sr", "3a", 0, 0, 0], ["Bi", "6c", 0, 0, 0.216], ["Al", "6c", 0, 0, 0.4245], ["O", "3b", 0, 0, 0.5], ["O", "18f", 0.0079, 0.3711, 0.0679]]}}, "notes_on_the_results": {"notes": ["Through its 6 O, Sr shares corners with 6 Bi and 6 Al. Through its 3 O, Bi shares corners with 3 Sr and 3 Al. Through its 4 O, Al shares corners with 3 Sr, 3 Bi and 1 Al (Al–O–Al 180°).", "No moments survive from a start with parallel spins.", "The band gap is indirect, from a point near k = (0.29, 0.29, 0) to a point near k = (0.34, 0.34, 0). At their nearest, the two edges' k-points lie 0.12 Å⁻¹ apart. The least direct gap lies at a point near k = (0.33, 0.34, 0.1). Here k is in the reciprocal axes of the conventional cell.", "Without spin–orbit coupling, a wide gap in r²SCAN of an oxide of Bi is typically within about 10% of the measured edge of absorption."]}, "run_times": {"relaxation_and_ground_state": ["The learned potential PET-MAD, first guess at the structure, which DFT may not use (12 atoms): 15 s on 4 vCPUs (Intel Xeon).", "r²SCAN single point, 3 runs (12 atoms): from 10 s (49 k-points, spin-polarised) to 26 s (196 k-points) on 4 vCPUs (Intel Xeon), summing to 49 s.", "r²SCAN relaxation (12 atoms, 49 k-points, 6 steps): 16 s on 4 vCPUs (AMD EPYC).", "r²SCAN single point with band energies, 3 runs (12 atoms, 49 k-points): from 9 s (bands at 30 k-points) to 23 s (bands at 37 k-points) on 4 vCPUs, summing to 44 s.", "r²SCAN+SOC single point with band energies, 2 runs (12 atoms, 32 k-points): 7 s (bands at 12 k-points) and 13 s (with a search for the band edges over many further k-points) on 16 vCPUs (AMD EPYC).", "Together these used 14 vCPU-minutes."]}}